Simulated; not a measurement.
{"formula": "Ba2RhNpS6", "space_group": "C2/m", "property": "relaxed structure and formation energy", "method": {"name": "r²SCAN", "program": "dft", "known_error": "On compounds of Pa to Cm in our tests, with or without rVV10, it missed over 50 measured formation enthalpies by 0.07 to 0.08 eV per atom and 147 volumes by 2.2% on average."}, "notes": ["A learned potential took the relaxation's first steps, and DFT finished it. No distortion of lower symmetry was looked for, except any that an order of spins or orbitals brings, so the crystal may be unstable against one.", "The values with spin–orbit coupling rest on a further run, with no atom moved and the spins started along c. All the others leave it out. With Pa to Cm we haven't tested the coupling's effect on the formation energy against measurement, and it can differ much between functionals and between programs.", "The hull is built from a list of measured and predicted phases of these elements, in the same method. Most of those were relaxed by a learned potential and then loosely by DFT, which in a few left the potential's cell as it was.", "In our tests the cohesive energies of 22 transition metals missed by 0.4 eV per atom on average, and a compound carries its elements' errors in proportion.", "In our tests the cohesive energies of Th to Cm missed by up to 1 eV per atom.", "A label such as Ba1 counts that element's sites, in the structure's order.", "The formation energy is relative to bcc Ba, fcc Rh, α-Np and orthorhombic S₈.", "Our list of phases has no other structure of this formula, so none was compared.", "A partly filled 5f shell has several states in r²SCAN, and a calculation can end in one that is up to 0.1 eV per atom above the lowest, with another gap and another ranking of the magnetic orders. An order of the 5f electrons can distort a crystal far more here than it really does: in our tests it strained a cubic one by 3.5%.", "The moments on neptunium are the spins alone, without the orbital moment, which opposes the spin and is usually as large or larger. The real moments on neptunium, and their order, may be quite different, or they may vanish.", "Neptunium has no stable isotope, so this crystal is radioactive.", "r²SCAN can choose the wrong magnetic order, or give one to a crystal that really has none."], "caution": "Some of these results are doubtful; see the notes after them.", "structure": {"cell": {"a": 11.977, "b": 6.905, "c": 12.326, "beta": 106.52}, "sites": [["Ba", "4i", 0.1204, 0, 0.3899], ["Ba", "4i", 0.3089, 0, 0.8755], ["Rh", "2a", 0, 0, 0], ["Rh", "2d", 0, 0.5, 0.5], ["Np", "4i", 0.3949, 0, 0.2371], ["S", "4i", 0.1736, 0, 0.152], ["S", "4i", 0.3913, 0, 0.6377], ["S", "8j", 0.0774, 0.241, 0.9032], ["S", "8j", 0.1264, 0.2546, 0.6092]], "relaxed_in": "r²SCAN", "before_relaxation": {"source": "a calculated one from the Alexandria database", "space_group": "R-3m", "cell": {"a": 6.941, "c": 35.459}, "sites": [["Ba", "6c", 0, 0, 0.1287], ["Ba", "6c", 0, 0, 0.2964], ["Rh", "3a", 0, 0, 0], ["Rh", "3b", 0, 0, 0.5], ["Np", "6c", 0, 0, 0.4135], ["S", "18h", 0.16, 0.84, 0.0396], ["S", "18h", 0.1648, 0.8352, 0.4608]]}}, "values": {"formation_energy_eV_per_atom": -1.681, "energy_above_hull_meV_per_atom": 67, "cohesive_energy_eV_per_atom": 4.84, "band_gap_eV": 0.45, "gap_is_direct": false, "least_direct_gap_eV": 0.5, "density_g_per_cm3": 5.48, "volume_Å3_per_atom": 24.43, "magnetic_order": "ferromagnetic", "kind_of_order_is_decided_in_this_method": false, "net_moment_μB_per_formula_unit": 2.0, "formation_energy_with_spin_orbit_eV_per_atom": -1.689, "band_gap_with_spin_orbit_eV": 0.43, "dimensions_of_bonding": 3, "is_polar": false, "nearest_neighbours_Å": {"Rh–S": 2.37, "Np–S": 2.56, "Ba–S": 3.17}, "neighbours": {"Ba1": "12 S at 3.17 to 4.07 Å [BaS₁₂ anticuboctahedron]", "Ba2": "11 S at 3.22 to 3.82 Å [1 more S at 4.17 Å]", "Rh1": "6 S (2 at 2.37 and 4 at 2.38 Å) [RhS₆ octahedron]", "Rh2": "6 S at 2.41 Å and 2 Np at 3.12 Å [RhS₆ octahedron]", "Np": "6 S at 2.56 to 2.61 Å and 1 Rh at 3.12 Å [NpS₆ octahedron, angles 81 to 96°]", "S1": "1 Rh at 2.37 Å, 1 Np at 2.56 Å and 3 Ba (1 at 3.17 and 2 at 3.48 Å)", "S2 and S4": "1 Rh at 2.41 Å, 1 Np at 2.59 to 2.61 Å and 4 Ba at 3.21 to 3.82 Å", "S3": "1 Rh at 2.38 Å, 1 Np at 2.57 Å and 4 Ba (3 at 3.22 to 3.61 and 1 at 4.07 Å)"}, "lowest_mixture_of_other_formulas": [{"formula": "Ba4NpS6", "space_group": "R-3c", "share_of_atoms": 0.367, "formation_energy_eV_per_atom": -2.32, "structure_is_by_analogy": true}, {"formula": "BaNpS3", "space_group": "Pnma", "share_of_atoms": 0.333, "formation_energy_eV_per_atom": -2.18, "structure_is_by_analogy": true}, {"formula": "RhS2", "space_group": "Pnma", "share_of_atoms": 0.3, "formation_energy_eV_per_atom": -0.568, "structure_is_by_analogy": true}], "energy_above_that_mixture_meV_per_atom": 67}, "notes_on_the_results": {"notes": ["Opposed spins lay about as low or lower in the rougher runs, and that order may not have been relaxed in the structure by which parallel spins then gained, so the kind of order isn't decided.", "The crystal's relaxation began in space group R-3m with 20 atoms in the primitive cell, and didn't keep that symmetry.", "Through its 12 S, Ba1 shares faces with 7 Ba, 4 Rh and 3 Np, and corners with 8 Ba and 3 Np. Through its 11 S, Ba2 shares faces with 5 Ba, 2 Rh and 3 Np, edges with 2 Ba, 1 Rh and 1 Np, and corners with 8 Ba and 3 Rh. Through its 6 S, Rh1 shares faces with 6 Ba, edges with 2 Ba, and corners with 6 Np. Through its 6 S, Rh2 shares faces with 6 Ba and 2 Np, and corners with 6 Ba. Through its 6 S, Np shares faces with 6 Ba and 1 Rh, an edge with 1 Ba, and corners with 3 Ba and 3 Rh.", "The band gap is indirect, from the zone-boundary point k = (1, 0, −0.5) to a point near k = (0.61, 0, 0.07). Both edges of the gap belong to the majority spin. The least direct gap within one spin lies at a point near k = (0.59, 0, 0.19). r²SCAN puts the filled 5f levels of neptunium too high and the empty ones too low, so the real gap may be much wider than r²SCAN's. Here k is in the reciprocal axes of the conventional cell.", "Spin–orbit coupling changes the gap by at most a third, and on average narrows the direct gaps by under a third of the least one, so the bands are taken not to be inverted by it."]}, "run_times": {"relaxation_and_ground_state": ["The learned potential PET-OMat, first guess at the structure, which DFT may not use (20 atoms): 9 s on 4 vCPUs (AMD EPYC).", "r²SCAN single point, 3 runs (20 atoms): from 43 s (64 k-points, light settings) to 92 s (25 k-points, spin-polarised) on 4 vCPUs (Intel Xeon), summing to 3.3 min.", "r²SCAN single point, 29 runs (spin-polarised): from 16 s (20 atoms, 128 k-points, light settings) to 8.2 min (40 atoms, 32 k-points, light settings) on 16 vCPUs, summing to 61 min.", "r²SCAN relaxation, 4 runs (spin-polarised): from 2.2 min (20 atoms, 108 k-points, 6 steps) to 25 min (40 atoms, 24 k-points, 15 steps) on 16 vCPUs, summing to 42 min.", "r²SCAN single point with band energies, 4 runs (20 atoms, spin-polarised): from 50 s (30 k-points, bands at 18 k-points) to 2.4 min (100 k-points, bands at 99 k-points) on 16 vCPUs (Intel Xeon), summing to 7.3 min.", "r²SCAN+SOC single point with band energies, 2 runs (20 atoms, 30 k-points): 4.7 min (bands at 18 k-points) and 19 min (with a search for the band edges over many further k-points) on 16 vCPUs (AMD EPYC).", "Together these used 36 vCPU-hours."]}}